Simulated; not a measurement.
{"formula": "CuAlBr4", "space_group": "P-42c", "property": "phonon spectrum", "method": {"name": "harmonic phonons by finite displacements in r²SCAN+rVV10", "program": "The DFT code for the forces and phonopy 4.13 for the interpolation, with our own scripts for the force constants and sums", "known_error": "In our tests of r²SCAN on insulators without moments, the highest optical frequency at Γ, without any longitudinal shift, was typically 1.3% from the measured one (91 crystals) and the entropy at 298 K 1.2% (62), with nine in ten within about 6 and 4%, but one soft polar mode was 30% too low."}, "notes": ["The force constants are from frozen waves at 6 distinct wavevectors, on a superlattice that is at least 11 Å across.", "The LO–TO splitting is from Born charges and ε∞ found by perturbation theory with r²SCAN.", "The optical frequencies at Γ are without the shift of the longitudinal modes.", "The sums over the modes are given whether or not the crystal survives to each temperature, and leave out anharmonicity and thermal expansion.", "An instability between the calculated wavevectors could be missed, as could a weak one to a uniform strain.", "The Debye temperature is that of a Debye spectrum with the same mean frequency, and can lie far from the usual one, which rests on the sound waves.", "The dispersion's lines are in the reciprocal axes of the conventional cell, and run from Γ up to the wave that doubles the primitive cell. A point with * is interpolated, which is least sure for the lowest branches, and can make a real mode imaginary. At ζ = 0 the longitudinal modes have their shift for that direction.", "The remaining notes are on the crystal's structure and ground state.", "r²SCAN+rVV10 puts Cu's and Ag's filled d levels too high, so such a compound's gap is typically 1 to 2 eV too narrow, and can close."], "values": {"has_imaginary_modes": false, "highest_frequency_cm-1": 415, "optical_frequencies_at_gamma_cm-1": [45, 45, 50, 50, 51, 51, 52, 64, 69, 75, 75, 84, 88, 104, 106, 106, 113, 138, 148, 150, 154, 154, 164, 169, 169, 205, 209, 375, 378, 378, 400, 400, 408], "highest_longitudinal_frequency_at_gamma_cm-1": 414, "frequencies_at_zone_boundary_cm-1": {"Z": [27, 27, 32, 32, 42, 42, 51, 51, 52, 52, 63, 63, 75, 75, 86, 86, 107, 107, 110, 110, 142, 142, 154, 154, 161, 161, 169, 169, 207, 207, 379, 379, 400, 400, 409, 409], "X": [29, 34, 41, 45, 47, 49, 49, 50, 57, 58, 61, 65, 68, 70, 80, 82, 107, 108, 109, 110, 139, 142, 153, 154, 154, 161, 165, 176, 206, 207, 374, 379, 383, 401, 406, 413], "R": [34, 35, 37, 37, 42, 46, 51, 53, 59, 62, 65, 66, 67, 72, 76, 84, 105, 108, 109, 112, 138, 146, 148, 153, 154, 162, 167, 175, 206, 207, 376, 378, 379, 404, 405, 413], "A": [38, 38, 43, 43, 49, 49, 55, 55, 56, 56, 56, 56, 66, 66, 69, 69, 110, 110, 112, 112, 143, 143, 155, 155, 158, 158, 167, 167, 208, 208, 382, 382, 389, 389, 410, 410], "M": [38, 39, 39, 40, 45, 48, 49, 49, 56, 57, 58, 58, 63, 72, 72, 76, 106, 112, 112, 113, 138, 149, 153, 153, 160, 160, 163, 170, 208, 208, 382, 382, 386, 394, 404, 415]}, "dispersion_cm-1": {"(ζ, 0, 0)": {"ζ = 0": [0, 0, 0, 45, 45, 50, 50, 51, 52, 52, 64, 69, 75, 75, 84, 88, 104, 107, 108, 113, 138, 148, 150, 154, 157, 164, 169, 171, 205, 209, 375, 378, 392, 400, 408, 414], "ζ = 1/4*": [20, 27, 34, 41, 46, 46, 48, 51, 54, 56, 62, 66, 72, 74, 82, 84, 105, 108, 109, 111, 140, 144, 150, 154, 156, 164, 166, 174, 205, 208, 373, 379, 394, 396, 405, 413], "ζ = 1/2": [29, 34, 41, 45, 47, 49, 49, 50, 57, 58, 61, 65, 68, 70, 80, 82, 107, 108, 109, 110, 139, 142, 153, 154, 154, 161, 165, 176, 206, 207, 374, 379, 383, 401, 406, 413]}, "(ζ, ζ, 0)": {"ζ = 0": [0, 0, 0, 45, 45, 50, 50, 51, 52, 52, 64, 69, 75, 75, 84, 88, 104, 107, 108, 113, 138, 148, 150, 154, 157, 164, 169, 171, 205, 209, 375, 378, 392, 400, 408, 414], "ζ = 1/4*": [26, 38, 42, 42, 46, 46, 49, 50, 54, 55, 59, 64, 69, 73, 79, 80, 107, 107, 111, 112, 141, 144, 151, 152, 158, 161, 169, 172, 206, 208, 375, 383, 390, 393, 409, 410], "ζ = 1/2": [38, 39, 39, 40, 45, 48, 49, 49, 56, 57, 58, 58, 63, 72, 72, 76, 106, 112, 112, 113, 138, 149, 153, 153, 160, 160, 163, 170, 208, 208, 382, 382, 386, 394, 404, 415]}, "(0, 0, ζ)": {"ζ = 0": [0, 0, 0, 45, 45, 50, 50, 51, 51, 56, 64, 69, 75, 75, 84, 88, 104, 107, 107, 115, 138, 150, 154, 154, 154, 164, 169, 169, 205, 209, 378, 378, 400, 400, 408, 409], "ζ = 1/4*": [15, 15, 22, 40, 40, 51, 51, 51, 51, 57, 58, 67, 75, 75, 85, 88, 106, 107, 107, 113, 139, 147, 154, 154, 157, 163, 169, 169, 206, 208, 378, 378, 400, 400, 408, 409], "ζ = 1/2": [27, 27, 32, 32, 42, 42, 51, 51, 52, 52, 63, 63, 75, 75, 86, 86, 107, 107, 110, 110, 142, 142, 154, 154, 161, 161, 169, 169, 207, 207, 379, 379, 400, 400, 409, 409]}}, "density_of_states": {"bin_width_cm-1": 25, "percent_of_modes": [1, 16, 22, 5, 11, 6, 16, 0, 6, 0, 0, 0, 0, 0, 0, 10, 6]}, "mean_frequency_cm-1": 148, "mean_frequency_by_element_cm-1": {"Cu": 100, "Al": 338, "Br": 113}, "debye_temperature_of_the_mean_frequency_K": 284, "widest_gap_cm-1": 164, "branch_groups": [{"branches": 16, "range_cm-1": [0, 88], "kinetic_energy_percent": {"Br": 76, "Cu": 21}}, {"branches": 4, "range_cm-1": [104, 115], "kinetic_energy_percent": {"Br": 86, "Al": 11}}, {"branches": 8, "range_cm-1": [138, 176], "kinetic_energy_percent": {"Br": 68, "Cu": 31}}, {"branches": 2, "range_cm-1": [205, 209], "kinetic_energy_percent": {"Br": 99}}, {"branches": 6, "range_cm-1": [373, 415], "kinetic_energy_percent": {"Al": 82, "Br": 18}}], "zero_point_energy_meV_per_atom": 27.5, "vibrational_free_energy_meV_per_atom": {"50 K": 26, "100 K": 19, "200 K": -9, "298 K": -47, "600 K": -207, "1000 K": -479}, "vibrational_entropy_J_per_K_mol_atoms": {"50 K": 8.7, "100 K": 19.0, "200 K": 32.8, "298 K": 41.9, "600 K": 58.7, "1000 K": 71.3}, "isochoric_heat_capacity_J_per_K_mol_atoms": {"50 K": 11.7, "100 K": 17.6, "200 K": 21.9, "298 K": 23.4, "600 K": 24.5, "1000 K": 24.8}, "isochoric_specific_heat_at_298_K_J_per_g_K": 0.342, "mean_on_site_force_constant_N_per_m": {"Cu": 48, "Al": 204, "Br": 90}, "rms_displacement_along_one_axis_at_298_K_Å": {"Cu": 0.182, "Al": 0.139, "Br": 0.161}, "rms_displacement_along_one_axis_at_0_K_Å": {"Cu": 0.061, "Al": 0.055, "Br": 0.054}, "rms_displacement_by_axis_at_298_K_Å": {"Cu": {"c": 0.183, "perpendicular to c": 0.181}, "Al": {"c": 0.134, "perpendicular to c": 0.142}, "Br": {"c": 0.165, "perpendicular to c": 0.159}}}, "structure": {"cell": {"a": 5.617, "c": 10.573}, "sites": [["Cu", "2e", 0, 0, 0], ["Al", "2b", 0.5, 0, 0.25], ["Br", "8n", 0.2479, 0.265, 0.6267]], "relaxed_in": "r²SCAN+rVV10", "starting_structure": "a measured one from the Crystallography Open Database"}, "ground_state": {"method": "r²SCAN+rVV10", "program": "dft", "energy_above_hull_meV_per_atom": 0, "magnetic_order": "none"}, "notes_on_the_results": {"notes": ["The zone's boundary is listed only where a wave doubles the cell. The softest mode there has 75% of its kinetic energy on Br and 20% on Cu, and moves the atoms mostly perpendicular to c. Cu moves furthest."]}, "run_times": {"this_property": ["r²SCAN+rVV10 single point (12 atoms, 64 k-points): 21 s on 4 vCPUs (AMD EPYC).", "r²SCAN+rVV10 single point, 45 runs: from 9 s (12 atoms, 64 k-points) to 36 s (24 atoms, 32 k-points) on 16 vCPUs, summing to 12 min.", "r²SCAN DFPT permittivity and Born charges with their ground state (12 atoms, 75 k-points, further k-points of its own for the field's response): 14 s on 16 vCPUs (AMD EPYC).", "phonopy, phonon spectrum and thermal properties from given force constants (12 atoms): 3 s on 4 vCPUs (AMD EPYC).", "phonopy, phonon density of states from given force constants (12 atoms): 2 s on 4 vCPUs (AMD EPYC).", "phonopy, phonon dispersion from given force constants (12 atoms): 2 s on 4 vCPUs (AMD EPYC).", "Together these used 3.2 vCPU-hours."]}}